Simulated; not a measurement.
{"formula": "ZnSiAsP", "space_group": "I2_12_12_1", "property": "point defect", "of": {"defect": "C on P's site"}, "method": {"name": "HSE06 supercell at one k-point, with the atoms held where r²SCAN left them after a search in PBEsol, and corrected for its size", "program": "VASP 6.6.1, with our DFT code for the band gap and the permittivities, and pydefect 0.10.1 for the correction"}, "notes": ["Charges from +1 to −1 were calculated, in a supercell of 48 atoms whose images lie 10.2 Å apart. There, at one mean-value k-point, away from Γ, VASP relaxed ten defect structures with PBEsol, and then, with r²SCAN, the best at each charge that the defect held. A relaxation stops, often at its first step in the second functional, once it is predicted to gain under 4 meV more in the first or 8 meV in the second, and that gain is counted. One that runs out of steps may have up to 50 meV left. The size correction (after Kumagai and Oba) uses a static permittivity of 11.9.", "Only the nearest neighbours are listed, so longer bonds may be left out.", "A shallow level's depth isn't the hybrid's own, since the model takes its mass and permittivity from the study in r²SCAN.", "The remaining notes are on the crystal's structure and ground state.", "The gap in r²SCAN is typically 20 to 30% too narrow, by our tests."], "caution": "Some of these results are doubtful; see the notes after them.", "structure": {"cell": {"a": 5.471, "b": 5.509, "c": 10.694}, "sites": [["Zn", "4c", 0, 0.25, 0.1175], ["Si", "4c", 0, 0.25, 0.6213], ["As", "4a", 0.26, 0, 0.25], ["P", "4b", 0.25, 0.5197, 0]], "relaxed_in": "r²SCAN", "starting_structure": "a calculated one from the Materials Project"}, "values": {"host_band_gap_eV": 1.81, "stable_charges": [0, -1], "transition_levels": [{"charges": "0/-1", "above_valence_band_eV": 0.04, "below_conduction_band_eV": 1.78, "kind": "shallow acceptor"}]}, "ground_state": {"method": "r²SCAN", "program": "our DFT code", "energy_above_hull_meV_per_atom": 8, "magnetic_order": "none"}, "notes_on_the_results": {"notes": ["VASP then ran HSE06 on two of the defect's structures and on the perfect cell, with the atoms held. Those are the states that were stable in r²SCAN or might become so, and the hybrid hasn't tested any other charge. The valence-band top is the perfect cell's highest level, moved by r²SCAN's step from its k-point to the true top, and the gap of 1.8 eV is HSE06's by our DFT code.", "As the Fermi level rises through the gap, the defect's charge goes from 0 to −1. (0/−1) is shallow: no deeper state of its hole was found, and a hydrogen-like model with a calculated band mass of 0.41 free-electron masses binds it by roughly 0.039 eV. No positive state was found to be stable in the gap.", "Counting from the valence-band top, the study from r²SCAN's energies, in the same gap, has (0/−1) shallow, about 0.039 eV from the valence-band top by a hydrogen-like model.", "At a charge of −1, it has 2 Si at 1.87 Å and 2 Zn at 2.09 Å, where P had 2 Si at 2.27 Å and 2 Zn at 2.38 Å.", "In HSE06 some of the charge is in a band at a charge of 0, so that state is left out.", "These further numbers aren't settled. A state at a charge of 0 isn't counted, since some of the charge is in a band. If it is counted, then by HSE06's own states, at 0 and −1, (0/−1) lies 0.23 eV above the valence-band top. The energy of so spread a hole depends on the cell. At its one k-point, the perfect crystal's highest filled level lies 0.15 eV below the valence-band top, and the hole gains up to 0.14 eV by exchange with itself."], "on_the_method": {"known_error": "Only two deep acceptors' levels were checked, which were 0.06 and 0.13 eV deeper than measured."}}, "run_times": {"this_property": ["Our DFT code, r²SCAN single point (8 atoms, 72 k-points): 11 s on 4 vCPUs (Intel Xeon Platinum 8259CL).", "Our DFT code, HSE06 single point with band energies (8 atoms, 5×5×5 k-mesh, bands at 3 k-points): 69 s on 16 vCPUs (AMD EPYC).", "Our DFT code, r²SCAN single point with band energies (8 atoms, 128 k-points, bands at 4 k-points): 10 s on 4 vCPUs (AMD EPYC).", "Our DFT code, r²SCAN DFPT Γ-point phonons, permittivity and Born charges with their ground state (8 atoms, 128 k-points, 432-point k-mesh for the density and further k-points of its own for the field's response): 43 s on 16 vCPUs (AMD EPYC).", "pydefect, finite-size charge corrections, 10 runs: 2 s each on 4 vCPUs (AMD EPYC), summing to 20 s.", "Its runs, timed or not, include those on the perfect crystal, and the semilocal search for the defect's structures."]}}